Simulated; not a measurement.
{"formula": "Ti2Ge", "space_group": "Pnma", "property": "Bader charges", "method": {"name": "r²SCAN, with Bader's analysis of the density", "program": "our DFT code", "known_error": "In our tests on over 100 crystals, our DFT code's and VASP's mean charges of an element differed by 0.01 e in the median, and by about 0.3 e at most, in perchlorates, where our DFT code's match a calculation with all the electrons."}, "notes": ["Sites are numbered by element in the order of the structure's list, and are given only where an element's atoms differ by 0.05 e or more.", "A Bader charge is not an oxidation state: in a salt it's usually smaller, and in an alloy it also counts how the atoms share the space.", "Our own script averages the atoms' charges, and gives any maximum of the density on a bond between two like atoms of a non-metal or metalloid to those atoms.", "Electrons between the atoms, as in an electride, count as an atom's unless the density has a maximum there.", "The remaining notes are on the crystal's structure and ground state.", "r²SCAN can give a metal moments that are too large, or that the real one lacks, and can choose the wrong order."], "caution": "The crystal's structure or ground state is in some doubt; see the notes after the results.", "structure": {"cell": {"a": 6.726, "b": 3.575, "c": 8.213}, "sites": [["Ti", "4c", 0.0511, 0.25, 0.1669], ["Ti", "4c", 0.1295, 0.25, 0.564], ["Ge", "4c", 0.2404, 0.25, 0.8633]], "relaxed_in": "r²SCAN", "starting_structure": "a calculated one from the Alexandria database"}, "values": {"mean_charges_e": {"Ti": 1.0, "Ge": -2.01}, "charges_of_unlike_sites_e": {"Ti1": 1.14, "Ti2": 0.87}, "mean_basin_volumes_Å3": {"Ti": 12.6, "Ge": 24.2}}, "ground_state": {"method": "r²SCAN", "program": "our DFT code", "energy_above_hull_meV_per_atom": 37, "magnetic_order": "antiferromagnetic", "kind_of_order_is_decided_in_this_method": false}, "notes_on_the_results": {"notes": ["The remaining notes are on the crystal's structure and ground state.", "The crystal lies 37 meV per atom above another structure of this formula, one from Alexandria in space group P-62m.", "The magnetic order is undecided, since the lowest states are too close to rank with confidence.", "In its magnetic order, a distortion strains the crystal by up to 0.4% and shifts atoms by up to 0.01 Å, which is averaged out in the structure that is given."]}, "run_times": {"this_property": ["Our DFT code, r²SCAN single point with Bader charges (24 atoms, 210 k-points, spin-polarised): 2.2 min on 16 vCPUs (Intel Xeon)."]}}